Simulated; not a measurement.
{"formula": "In4GaSn4", "space_group": "P2/m", "property": "optical response and colour of a metal", "method": {"name": "r²SCAN", "program": "dft", "known_error": "In our tests on 21 metals, its reflectance near 633 nm missed the measured one by 4 percentage points in the median, but by 19 to 28 in copper, TiN and AuAl₂, and in an earlier test by 38 in VN."}, "notes": ["The spectrum is that of independent particles, without local fields or spin–orbit coupling. The free electrons' damping isn't calculated, but taken as 0.1 eV. The transitions between bands are smeared by 0.1 eV, and their lifetimes, which would smooth peaks and dips, are left out.", "A reflectance is a flat surface's at normal incidence, and the colour is that of its mirror reflection in daylight. They and ε are means over polarisations. The film is free-standing and has that mean ε, and the sunlight is AM1.5G. The sphere is far smaller than the wavelength, and a value for a range is a mean over photon energy. The dip is the lowest clear local minimum from 390 to 750 nm, and its place is only rough.", "The lowest plasmon is taken as the first energy at which ε₁ rises through zero with an ε₂ under 2, or under 5 if that zero is sharp. The strongest peak of energy loss can lie far higher. Over 8 eV ε₁ often grazes zero, so the plasmon can be many eV wide, and another zero could have counted. Its energy hasn't been tested against measurement.", "The remaining notes are on the crystal's structure and ground state.", "r²SCAN puts grey tin, the reference for Sn, about 0.1 eV per atom too far below white tin, the metal (against the real difference in Mehl et al., arXiv:2010.07168). So a metal's formation energy can be about 0.1 eV too high for each Sn atom, as our fit to measured intermetallics also finds, with a wide scatter. That changes its energy above the hull only where elemental Sn is a competing phase."], "values": {"unscreened_plasma_energy_of_free_electrons_eV": 7.72, "least_unscreened_plasma_energy_over_polarisations_eV": 7.4, "polarisation_of_plasmon_and_onset": "none, as they are those of the mean ε", "lowest_plasmon_eV": 12.56, "interband_onset_eV": null, "reflectance_percent": {"450 nm": 88, "550 nm": 87, "633 nm": 84, "650 nm": 84}, "permittivity_at_633_nm": {"ε1": -39, "ε2": 27}, "dip_in_reflectance": {"wavelength_nm": 710, "reflectance_percent": 82}, "interband_ε2": {"0.5 eV": 167, "0.75 eV": 83, "1 eV": 52, "1.25 eV": 44, "1.5 eV": 37, "2 eV": 25, "3 eV": 5.7, "5 eV": 2.0}, "plasmonic_quality_−ε1/ε2_at_633_nm": 1.4, "colour_CIELAB": {"L*": 94, "a*": -1, "b*": -1, "C*": 1}, "sunlight_absorbed_by_an_opaque_piece_percent": 13, "daylight_through_a_10_nm_film_percent": 12, "width_of_hyperbolic_range_eV": 0.0, "absorption_of_a_small_sphere_in_water_um2_per_um3": {"400 to 700 nm": 4.5, "700 to 1350 nm": 1.5}, "mean_interband_ε2_from_800_to_2500_nm": 67}, "structure": {"cell": {"a": 3.215, "b": 8.965, "c": 8.301, "beta": 100.87}, "sites": [["In", "4o", 0.3319, 0.3319, 0.6676], ["Ga", "1a", 0, 0, 0], ["Sn", "2i", 0, 0.328, 0], ["Sn", "2m", 0.3621, 0, 0.6822]], "relaxed_in": "r²SCAN", "starting_structure": "a calculated one from the Alexandria database"}, "ground_state": {"method": "r²SCAN", "program": "dft", "energy_above_hull_meV_per_atom": 83, "magnetic_order": "none"}, "notes_on_the_results": {"notes": ["The free electrons' plasma energy is 7.72 eV (8.1 nearly perpendicular to the bc plane, 7.7 at 4° from c and 7.4 along b). With the transitions between bands, the lowest plasmon lies at 12.56 eV, where the mean ε₁ rises through zero and ε₂, with the free electrons' part, is 0.16.", "Up to 8 eV, the mean ε₂ of the transitions between bands has a local peak of 2.6 at 5.5 eV. It is already over 1 at 0.3 eV, the lowest energy that is looked at, so no onset is given. A clear window, in which it stays under 1 just above the plasmon, is looked for only where the plasmon lies under 5 eV.", "At 633 nm, depending on the polarisation, the reflectance runs from 82 to 86%, a contrast of 4 points.", "The absorption of a small sphere of it in water has no strong, clear peak between 0.5 and 5 eV, but rises to 183 μm² per μm³ by 5 eV. The sphere's plasmon needs ε₁ near −3.5 and a small ε₂.", "The remaining notes are on the crystal's structure and ground state.", "The crystal's relaxation began in space group P-1 with 9 atoms in the primitive cell, and ended within 0.03 Å of the higher symmetry of space group P2/m."]}, "run_times": {"this_property": ["r²SCAN single point with independent-particle optics (9 atoms, 264 k-points, 132-point k-mesh for the optics, 130 bands, k·p interpolation between the k-points): 67 s on 16 vCPUs (AMD EPYC)."]}}